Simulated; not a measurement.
{"material": "amorphous SiO₂/largely crystalline HfO₂ with an oxide layer of 50% Sc and 50% Zr", "family": "dipole layers between amorphous silica and largely crystalline hafnia", "design": {"dopant": "Sc", "codopant": "Zr", "share": 50}, "added_cations_1e14_per_cm2": {"Sc": 3.63, "Zr": 3.63}, "method": "Learned potentials made this structure. NEP89 quenched the two films, and PET-MAD relaxed them, and then, with every mass set to 25 u, melted the middle of the stack at 5000 K, held it at 3200 K for 4.5 ps, cooled it to 1400 K in 9 ps and then to 100 K, and relaxed it. r²SCAN at 500 eV (PAW, Γ point, dipole correction) then relaxed it for up to 12 steps, towards 0.12 eV/Å. Atoms tagged 0 stayed where the potentials put them, and those tagged 2 moved as one body. The undoped stacks' and crystalline oxides' values were calculated beforehand in the DFT code, with the same PAW files. A threshold shift is the vacuum step of a blank, which is the same stack with a layer of HfO₂, less this stack's.", "check_against_measurements": "This method missed its check: for six elements, differences between mean shifts were 0.32 V off, where 0.25 was allowed and predicting no change gives 0.44. That supports a large change's direction, and not its size. The other quantities are unchecked. Measured with Sc alone, in other stacks: −0.05 V for a whole film of its oxide, with fixed charge taken out (Adachi et al., ECS Transactions 11(4), 157, 2007). No measured shift was compared for Zr.", "limits": "There is no silicon channel, gate metal or fixed charge, and the layer was put at the interface by hand. The potentials have no explicit long-range electrostatics. PET-MAD's energies favour large dipoles more than r²SCAN's do, so it probably exaggerates differences between layers. The slab's free faces can set its gap. The melt's height is fixed by an assumed volume for each oxide, which the added thickness mostly repeats.", "note": "This is one small glass. Its step scatters from glass to glass by 0.6 to 1.2 V, depending on the layer, so only the mean of many is a prediction. A state's shares are as the DFT code divides it among the atoms, and another division would give other shares.", "zero_of_the_shifts": "The blank only adds HfO₂ to HfO₂, which should shift nothing, yet its vacuum step lies 0.26 ± 0.05 V from that of the stack with no layer, for an unknown cause. So the zero of these shifts is unsure by about that much, and those from the blank were mostly more negative than the measured ones. This layer's mean shift is negative from the blank and positive from the stack with no layer, so the calculation doesn't show which way it moves a threshold.", "threshold_shift_of_all_cells_V": {"mean": -0.01, "standard_error": 0.059, "cells": 127, "mean_from_the_stack_with_no_layer": 0.251}, "r2SCAN": {"vacuum_step_hafnia_less_silica_eV": -1.085, "slab_gap_eV": 4.267, "highest_filled_state_shares": {"Si": 0.0, "O": 0.95, "Hf": 0.05, "Sc": 0.0, "Zr": 0.0}, "lowest_empty_state_shares": {"Si": 0.0, "O": 0.28, "Hf": 0.2, "Sc": 0.43, "Zr": 0.07}, "threshold_shift_V": -0.694, "largest_force_left_eV_per_angstrom": 0.045, "dopants": {"Sc": {"effective_coordination_number": 4.44, "oxygen_bond_angstrom": 2.036, "share_of_its_oxygens_on_Si": 0.44, "share_of_its_oxygens_on_Hf": 0.62}, "Zr": {"effective_coordination_number": 5.34, "oxygen_bond_angstrom": 2.081, "share_of_its_oxygens_on_Si": 0.38, "share_of_its_oxygens_on_Hf": 0.62}}, "Si_O_Si_bridges": 42, "oxygens_on_one_Si": 12, "O_O_bonds": 0}, "structure_from_the_learned_potentials": {"cell_angstrom": [10.5, 10.5, 29.0], "elements": "Si O O Si O O O O O O O O O O Si O O O O Si O Si O Si O O O Si O O Si O Si Si O O O O O Si O O Si Si Si Si Si O O O O O O Si Si O O O Si Si Si Si O O O O O O Si Si O O O O O Hf O O Hf Hf O O O Hf Hf O Hf O Hf O O Hf O O O O O O O O O O Hf Hf O Hf O Hf Hf Hf O O Hf O O O O O O O O Hf O O O O O O Hf O O Hf O Hf Hf O Hf O Hf Hf Hf O O O Sc O Zr O O O O O O O O Zr Sc O O Sc O O Zr Zr Sc O", "tags": "0110000011001011011111110101001001100110111010111110011011000011000001101222211212122212221112222212212111211111211122111211212112221111222121221111111111111111111111", "positions_angstrom": [[5.218, 5.362, 7.978], [1.249, 6.558, 11.681], [8.526, 3.813, 9.328], [4.324, 3.213, 6.089], [1.137, 1.319, 5.905], [6.629, 0.207, 6.107], [0.399, 10.289, 8.059], [4.559, 6.758, 7.419], [2.442, 2.338, 10.219], [4.504, 1.652, 14.821], [2.836, 3.386, 5.447], [2.194, 7.564, 6.635], [0.803, 8.863, 10.225], [7.838, 1.337, 8.225], [1.182, 2.79, 9.281], [9.645, 6.296, 9.956], [4.456, 1.588, 6.218], [9.048, 9.389, 9.76], [6.457, 6.782, 11.729], [3.223, 1.012, 14.122], [5.343, 5.704, 9.563], [4.524, 9.664, 9.402], [3.888, 0.112, 10.532], [6.623, 2.539, 11.81], [0.028, 6.51, 5.486], [10.032, 0.117, 12.093], [10.154, 7.907, 7.64], [10.156, 6.577, 11.489], [5.563, 3.87, 5.213], [4.366, 4.037, 7.512], [3.632, 1.605, 11.091], [4.326, 9.26, 6.266], [7.028, 4.199, 5.915], [9.699, 4.925, 9.097], [9.605, 8.016, 11.994], [3.38, 8.829, 8.631], [7.637, 2.713, 6.123], [5.369, 8.441, 10.084], [5.248, 7.968, 14.362], [1.472, 2.885, 6.184], [3.85, 6.673, 11.537], [7.856, 7.614, 14.077], [6.731, 8.46, 14.894], [0.607, 7.782, 6.317], [2.608, 6.267, 12.484], [0.201, 0.11, 6.438], [9.97, 9.344, 11.152], [2.45, 4.769, 13.054], [1.934, 1.838, 18.017], [1.876, 1.631, 14.841], [5.382, 9.69, 18.114], [1.792, 2.91, 7.775], [9.182, 0.542, 6.126], [5.252, 6.911, 10.699], [8.623, 2.183, 9.413], [9.522, 5.233, 7.536], [5.13, 2.288, 11.19], [10.266, 1.92, 9.477], [10.381, 8.952, 8.872], [7.81, 1.194, 6.623], [5.103, 0.162, 6.659], [3.623, 8.076, 7.206], [0.637, 4.299, 9.568], [7.846, 1.912, 10.844], [5.194, 0.178, 8.267], [0.514, 9.245, 5.602], [6.644, 5.122, 7.21], [0.252, 3.848, 5.71], [9.777, 5.136, 5.949], [3.718, 8.398, 14.609], [3.042, 1.507, 12.586], [8.309, 4.967, 5.227], [0.216, 1.758, 20.051], [5.402, 8.369, 21.962], [5.403, 5.65, 21.778], [1.905, 6.905, 23.36], [1.904, 5.651, 21.778], [6.736, 10.039, 14.891], [8.874, 5.73, 19.594], [5.4, 1.649, 23.351], [7.111, 9.755, 20.081], [3.65, 0.356, 23.716], [3.643, 9.728, 20.022], [7.151, 9.487, 22.248], [0.152, 4.242, 22.266], [1.899, 3.124, 21.969], [3.662, 8.426, 18.347], [7.149, 2.797, 23.785], [8.899, 1.649, 23.354], [8.902, 3.128, 21.973], [7.193, 7.974, 16.376], [9.054, 3.563, 15.587], [7.293, 1.714, 19.518], [7.151, 8.051, 23.782], [1.895, 0.401, 21.765], [8.906, 5.656, 21.784], [8.899, 0.402, 21.765], [1.904, 8.371, 21.962], [0.123, 6.972, 19.825], [0.15, 2.796, 23.787], [5.4, 0.398, 21.764], [5.264, 1.949, 18.004], [3.652, 4.239, 22.258], [1.891, 0.527, 19.642], [0.056, 4.481, 20.119], [5.362, 5.875, 19.656], [3.653, 8.053, 23.781], [1.879, 5.842, 19.711], [6.924, 3.234, 18.254], [0.236, 3.115, 18.541], [8.946, 6.889, 17.902], [3.672, 4.488, 20.137], [5.403, 6.903, 23.361], [7.191, 6.974, 19.837], [3.322, 8.159, 16.159], [3.643, 1.751, 19.946], [7.149, 0.355, 23.721], [3.655, 5.608, 23.733], [3.566, 7.026, 19.874], [5.298, 4.468, 18.163], [1.8, 9.634, 18.099], [3.653, 9.488, 22.244], [7.151, 4.469, 20.023], [0.376, 3.107, 16.366], [7.153, 5.608, 23.738], [2.659, 4.869, 15.779], [8.903, 8.374, 21.97], [0.172, 9.7, 20.075], [8.995, 0.496, 19.603], [5.402, 3.124, 21.966], [0.16, 5.609, 23.741], [1.899, 1.649, 23.353], [8.874, 9.464, 18.226], [5.424, 0.581, 19.586], [7.062, 8.386, 18.389], [0.143, 5.484, 15.326], [0.154, 9.49, 22.246], [0.147, 0.355, 23.721], [8.905, 6.906, 23.366], [0.102, 8.354, 18.334], [7.152, 4.242, 22.263], [1.906, 7.032, 17.97], [3.65, 2.797, 23.782], [0.157, 8.052, 23.78], [9.206, 1.541, 13.132], [7.992, 5.168, 15.0], [3.608, 3.148, 18.515], [3.28, 9.875, 14.14], [0.15, 8.038, 16.224], [1.882, 4.366, 18.344], [6.806, 4.07, 12.214], [9.382, 5.511, 12.396], [7.304, 2.786, 16.294], [7.091, 1.746, 13.185], [2.695, 7.269, 13.882], [1.497, 3.813, 14.573], [0.363, 1.068, 16.284], [9.258, 1.313, 15.099], [8.902, 4.143, 18.007], [6.408, 1.396, 15.081], [10.056, 3.286, 13.781], [9.656, 1.416, 17.854], [7.557, 5.755, 13.009], [1.747, 6.627, 15.977], [8.967, 6.884, 15.805], [5.313, 7.213, 18.139]]}, "structure_after_r2SCAN": {"cell_angstrom": [10.5, 10.5, 29.0], "elements": "Si O O Si O O O O O O O O O O Si O O O O Si O Si O Si O O O Si O O Si O Si Si O O O O O Si O O Si Si Si Si Si O O O O O O Si Si O O O Si Si Si Si O O O O O O Si Si O O O O O Hf O O Hf Hf O O O Hf Hf O Hf O Hf O O Hf O O O O O O O O O O Hf Hf O Hf O Hf Hf Hf O O Hf O O O O O O O O Hf O O O O O O Hf O O Hf O Hf Hf O Hf O Hf Hf Hf O O O Sc O Zr O O O O O O O O Zr Sc O O Sc O O Zr Zr Sc O", "tags": "0110000011001011011111110101001001100110111010111110011011000011000001101222211212122212221112222212212111211111211122111211212112221111222121221111111111111111111111", "positions_angstrom": [[5.218, 5.362, 7.978], [1.23, 6.422, 11.563], [8.495, 3.789, 9.335], [4.324, 3.213, 6.089], [1.137, 1.319, 5.905], [6.629, 0.207, 6.107], [0.399, 10.289, 8.059], [4.559, 6.758, 7.419], [2.37, 2.268, 10.223], [4.298, 1.26, 14.855], [2.836, 3.386, 5.447], [2.194, 7.564, 6.635], [0.829, 8.812, 10.198], [7.838, 1.337, 8.225], [1.149, 2.769, 9.269], [9.571, 6.263, 9.954], [4.456, 1.588, 6.218], [9.061, 9.336, 9.788], [6.44, 6.674, 11.716], [3.038, 0.692, 14.065], [5.33, 5.651, 9.556], [4.537, 9.621, 9.401], [3.842, 0.022, 10.523], [6.5, 2.392, 11.725], [0.028, 6.51, 5.486], [10.094, 0.036, 12.072], [10.154, 7.907, 7.64], [10.132, 6.484, 11.476], [5.563, 3.87, 5.213], [4.366, 4.037, 7.512], [3.543, 1.501, 11.069], [4.326, 9.26, 6.266], [7.028, 4.199, 5.915], [9.666, 4.901, 9.092], [9.664, 7.938, 12.022], [3.38, 8.829, 8.631], [7.637, 2.713, 6.123], [5.319, 8.365, 10.117], [5.096, 7.704, 14.282], [1.472, 2.885, 6.184], [3.826, 6.453, 11.541], [7.759, 7.342, 14.029], [6.587, 8.146, 14.826], [0.607, 7.782, 6.317], [2.53, 5.999, 12.401], [0.201, 0.11, 6.438], [10.018, 9.25, 11.156], [2.262, 4.494, 12.922], [1.696, 1.243, 17.894], [1.646, 1.278, 14.702], [5.167, 9.099, 18.03], [1.792, 2.91, 7.775], [9.182, 0.542, 6.126], [5.213, 6.82, 10.716], [8.608, 2.164, 9.411], [9.522, 5.233, 7.536], [5.021, 2.21, 11.087], [10.238, 1.898, 9.459], [10.381, 8.952, 8.872], [7.81, 1.194, 6.623], [5.103, 0.162, 6.659], [3.623, 8.076, 7.206], [0.603, 4.274, 9.561], [7.81, 1.818, 10.821], [5.194, 0.178, 8.267], [0.514, 9.245, 5.602], [6.644, 5.122, 7.21], [0.252, 3.848, 5.71], [9.777, 5.136, 5.949], [3.557, 8.088, 14.552], [2.988, 1.323, 12.567], [8.309, 4.967, 5.227], [-0.01, 1.15, 19.926], [5.179, 7.717, 21.856], [5.18, 4.998, 21.671], [1.682, 6.253, 23.253], [1.681, 4.999, 21.671], [6.662, 9.719, 14.81], [8.662, 5.13, 19.485], [5.177, 0.997, 23.244], [6.885, 9.127, 19.988], [3.427, -0.296, 23.609], [3.445, 9.109, 19.945], [6.928, 8.835, 22.141], [-0.071, 3.59, 22.159], [1.676, 2.472, 21.862], [3.465, 7.843, 18.276], [6.926, 2.145, 23.679], [8.676, 0.997, 23.247], [8.679, 2.476, 21.866], [6.966, 7.563, 16.29], [8.827, 3.204, 15.537], [7.094, 1.094, 19.417], [6.928, 7.399, 23.675], [1.672, -0.251, 21.658], [8.683, 5.004, 21.677], [8.676, -0.25, 21.658], [1.681, 7.719, 21.855], [-0.088, 6.351, 19.711], [-0.073, 2.144, 23.68], [5.177, -0.254, 21.657], [5.078, 1.352, 17.932], [3.429, 3.587, 22.151], [1.677, -0.068, 19.543], [-0.158, 3.861, 20.013], [5.14, 5.258, 19.556], [3.43, 7.401, 23.674], [1.67, 5.229, 19.6], [6.704, 2.645, 18.178], [0.034, 2.535, 18.425], [8.709, 6.343, 17.802], [3.454, 3.856, 20.035], [5.18, 6.251, 23.254], [6.98, 6.34, 19.749], [3.149, 7.784, 16.09], [3.416, 1.127, 19.831], [6.926, -0.297, 23.614], [3.432, 4.956, 23.626], [3.348, 6.402, 19.776], [5.076, 3.866, 18.065], [1.616, 9.018, 18.07], [3.43, 8.836, 22.137], [6.939, 3.836, 19.921], [0.155, 2.665, 16.251], [6.93, 4.956, 23.631], [2.451, 4.474, 15.645], [8.68, 7.722, 21.863], [-0.052, 9.088, 19.983], [8.786, -0.089, 19.493], [5.179, 2.472, 21.86], [-0.063, 4.957, 23.634], [1.676, 0.997, 23.246], [8.661, 8.888, 18.146], [5.217, -0.031, 19.496], [6.849, 7.788, 18.324], [-0.037, 5.09, 15.246], [-0.069, 8.838, 22.139], [-0.076, -0.297, 23.614], [8.682, 6.254, 23.26], [-0.1, 7.792, 18.274], [6.929, 3.59, 22.156], [1.704, 6.449, 17.851], [3.427, 2.145, 23.675], [-0.066, 7.4, 23.673], [8.99, 1.341, 12.982], [7.822, 4.832, 14.888], [3.397, 2.532, 18.406], [3.077, 9.549, 14.051], [-0.04, 7.614, 16.158], [1.686, 3.769, 18.233], [6.719, 3.914, 12.103], [9.378, 5.401, 12.379], [7.059, 2.425, 16.184], [6.856, 1.535, 13.075], [2.571, 6.939, 13.825], [1.271, 3.478, 14.426], [0.088, 0.651, 16.083], [8.975, 1.042, 14.95], [8.699, 3.598, 17.897], [6.222, 1.058, 14.961], [9.824, 3.017, 13.664], [9.434, 0.855, 17.706], [7.512, 5.536, 12.93], [1.574, 6.239, 15.845], [8.779, 6.511, 15.737], [5.113, 6.611, 18.054]]}, "run_times": ["melt and quench of 2 cells with the learned potential PET-MAD, 64 runs (166 atoms): 2,042 to 5,586 s each on 4 vCPUs (AMD EPYC, Intel Xeon).", "r²SCAN relaxation, 128 runs (166 atoms): 121 to 901 s each on 16 vCPUs (AMD EPYC, Intel Xeon).", "HSE06 single point, 4 runs (166 atoms): 577 to 1,641 s each on 16 vCPUs (AMD EPYC, Intel Xeon)."]}